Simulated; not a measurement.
{"formula": "C21H16OS", "space_group": "P-1", "property": "electric field gradients and quadrupole couplings", "method": {"name": "r²SCAN+rVV10", "program": "dft", "known_error": "In our tests on 74 crystals, 83 quadrupole couplings of various elements lay typically 10% from the measured ones, and within 25% four times in five, though small ones can be far off."}, "notes": ["The gradients are for atoms at rest. Vzz is the tensor's principal value of largest size. A coupling is the size of eQVzz/h, for the isotope's tabulated quadrupole moment Q (Stone, IAEA, INDC(NDS)-0833, 2021). A site's number counts its element's sites in the structure's order.", "Our tests had no ²H. Where water or a CH₃, NH₃ or NH₄ group turns, a measured coupling is an average, and can be far smaller.", "The remaining notes are on the crystal's structure and ground state.", "In a crystal of molecules, the gap in r²SCAN+rVV10 was typically 35 to 45% narrower than by G₀W₀ in our tests."], "caution": "Some of these results are doubtful; see the notes after them.", "structure": {"cell": {"a": 8.901, "b": 9.15, "c": 11.583, "alpha": 112.58, "beta": 94.06, "gamma": 113.94}, "sites": [["C", "2i", 0.002, 0.2474, 0.4933], ["C", "2i", 0.0434, 0.2285, 0.3765], ["C", "2i", 0.0938, 0.4123, 0.604], ["C", "2i", 0.0919, 0.7694, 0.3343], ["C", "2i", 0.1185, 0.8695, 0.4648], ["C", "2i", 0.1118, 0.2478, 0.1311], ["C", "2i", 0.163, 0.6551, 0.1287], ["C", "2i", 0.1644, 0.2292, 0.0185], ["C", "2i", 0.1703, 0.8014, 0.235], ["C", "2i", 0.1768, 0.375, 0.3737], ["C", "2i", 0.2251, 0.5605, 0.6049], ["C", "2i", 0.2298, 0.3579, 0.2534], ["C", "2i", 0.2361, 0.6788, 0.0314], ["C", "2i", 0.2533, 0.9724, 0.2415], ["C", "2i", 0.2652, 0.5391, 0.4879], ["C", "2i", 0.3178, 0.8486, 0.038], ["C", "2i", 0.3263, 0.9949, 0.1434], ["C", "2i", 0.3364, 0.3196, 0.0256], ["C", "2i", 0.4037, 0.0569, 0.6651], ["C", "2i", 0.4022, 0.4495, 0.2592], ["C", "2i", 0.4549, 0.4305, 0.1467], ["H", "2i", -0.0231, 0.1788, 0.1237], ["H", "2i", 0.0223, 0.9, 0.7095], ["H", "2i", 0.0695, 0.1451, 0.9253], ["H", "2i", 0.1009, 0.5229, 0.1233], ["H", "2i", 0.2267, 0.5632, 0.9495], ["H", "2i", 0.2591, 0.0868, 0.3222], ["H", "2i", 0.2932, 0.6867, 0.6924], ["H", "2i", 0.3305, 0.9871, 0.7161], ["H", "2i", 0.3665, 0.6524, 0.4837], ["H", "2i", 0.3733, 0.8666, 0.961], ["H", "2i", 0.3872, 0.1273, 0.1485], ["H", "2i", 0.3783, 0.3034, 0.9379], ["H", "2i", 0.4103, 0.4992, 0.8455], ["H", "2i", 0.4617, 0.9814, 0.6063], ["H", "2i", 0.4968, 0.5317, 0.3525], ["H", "2i", 0.5037, 0.1892, 0.7356], ["O", "2i", 0.038, 0.4028, 0.7085], ["S", "2i", 0.2702, 0.0924, 0.5646]], "relaxed_in": "r²SCAN+rVV10", "starting_structure": "a measured one from the Crystallography Open Database"}, "values": {"sites": {"C1": {"Vzz_1e21_V_per_m2": 2.12, "asymmetry": 0.42}, "C2": {"Vzz_1e21_V_per_m2": 2.18, "asymmetry": 0.09}, "C3": {"Vzz_1e21_V_per_m2": -3.52, "asymmetry": 0.57}, "C4": {"Vzz_1e21_V_per_m2": -3.34, "asymmetry": 0.77}, "C5": {"Vzz_1e21_V_per_m2": -1.09, "asymmetry": 0.9}, "C6": {"Vzz_1e21_V_per_m2": 2.78, "asymmetry": 0.15}, "C7": {"Vzz_1e21_V_per_m2": 3.11, "asymmetry": 0.2}, "C8": {"Vzz_1e21_V_per_m2": 3.06, "asymmetry": 0.11}, "C9": {"Vzz_1e21_V_per_m2": 2.23, "asymmetry": 0.71}, "C10": {"Vzz_1e21_V_per_m2": 2.29, "asymmetry": 0.3}, "C11": {"Vzz_1e21_V_per_m2": 2.21, "asymmetry": 0.28}, "C12": {"Vzz_1e21_V_per_m2": 2.78, "asymmetry": 0.34}, "C13": {"Vzz_1e21_V_per_m2": 3.1, "asymmetry": 0.1}, "C14": {"Vzz_1e21_V_per_m2": 2.93, "asymmetry": 0.18}, "C15": {"Vzz_1e21_V_per_m2": 2.46, "asymmetry": 0.08}, "C16": {"Vzz_1e21_V_per_m2": 2.95, "asymmetry": 0.22}, "C17": {"Vzz_1e21_V_per_m2": 3.1, "asymmetry": 0.03}, "C18": {"Vzz_1e21_V_per_m2": 2.87, "asymmetry": 0.14}, "C19": {"Vzz_1e21_V_per_m2": 2.6, "asymmetry": 0.06}, "C20": {"Vzz_1e21_V_per_m2": 2.86, "asymmetry": 0.12}, "C21": {"Vzz_1e21_V_per_m2": 2.96, "asymmetry": 0.17}, "H1": {"Vzz_1e21_V_per_m2": 2.88, "asymmetry": 0.06, "isotope": "2H", "quadrupole_coupling_size_MHz": 0.199, "highest_NQR_line_MHz": 0.152}, "H2": {"Vzz_1e21_V_per_m2": 2.89, "asymmetry": 0.06, "isotope": "2H", "quadrupole_coupling_size_MHz": 0.2, "highest_NQR_line_MHz": 0.153}, "H3": {"Vzz_1e21_V_per_m2": 2.87, "asymmetry": 0.06, "isotope": "2H", "quadrupole_coupling_size_MHz": 0.198, "highest_NQR_line_MHz": 0.152}, "H4": {"Vzz_1e21_V_per_m2": 2.86, "asymmetry": 0.06, "isotope": "2H", "quadrupole_coupling_size_MHz": 0.198, "highest_NQR_line_MHz": 0.152}, "H5": {"Vzz_1e21_V_per_m2": 2.91, "asymmetry": 0.06, "isotope": "2H", "quadrupole_coupling_size_MHz": 0.201, "highest_NQR_line_MHz": 0.154}, "H6": {"Vzz_1e21_V_per_m2": 2.86, "asymmetry": 0.07, "isotope": "2H", "quadrupole_coupling_size_MHz": 0.198, "highest_NQR_line_MHz": 0.151}, "H7": {"Vzz_1e21_V_per_m2": 2.93, "asymmetry": 0.06, "isotope": "2H", "quadrupole_coupling_size_MHz": 0.202, "highest_NQR_line_MHz": 0.155}, "H8": {"Vzz_1e21_V_per_m2": 2.83, "asymmetry": 0.03, "isotope": "2H", "quadrupole_coupling_size_MHz": 0.196, "highest_NQR_line_MHz": 0.148}, "H9": {"Vzz_1e21_V_per_m2": 2.86, "asymmetry": 0.08, "isotope": "2H", "quadrupole_coupling_size_MHz": 0.198, "highest_NQR_line_MHz": 0.152}, "H10": {"Vzz_1e21_V_per_m2": 2.9, "asymmetry": 0.06, "isotope": "2H", "quadrupole_coupling_size_MHz": 0.2, "highest_NQR_line_MHz": 0.153}, "H11": {"Vzz_1e21_V_per_m2": 2.85, "asymmetry": 0.06, "isotope": "2H", "quadrupole_coupling_size_MHz": 0.197, "highest_NQR_line_MHz": 0.151}, "H12": {"Vzz_1e21_V_per_m2": 2.89, "asymmetry": 0.06, "isotope": "2H", "quadrupole_coupling_size_MHz": 0.2, "highest_NQR_line_MHz": 0.153}, "H13": {"Vzz_1e21_V_per_m2": 2.89, "asymmetry": 0.05, "isotope": "2H", "quadrupole_coupling_size_MHz": 0.2, "highest_NQR_line_MHz": 0.152}, "H14": {"Vzz_1e21_V_per_m2": 2.8, "asymmetry": 0.03, "isotope": "2H", "quadrupole_coupling_size_MHz": 0.194, "highest_NQR_line_MHz": 0.147}, "H15": {"Vzz_1e21_V_per_m2": 2.84, "asymmetry": 0.07, "isotope": "2H", "quadrupole_coupling_size_MHz": 0.196, "highest_NQR_line_MHz": 0.151}, "H16": {"Vzz_1e21_V_per_m2": 2.77, "asymmetry": 0.03, "isotope": "2H", "quadrupole_coupling_size_MHz": 0.191, "highest_NQR_line_MHz": 0.145}, "O": {"Vzz_1e21_V_per_m2": 14.4, "asymmetry": 0.36, "Vzz_axis": "at 38° to its shortest bond (to C)", "isotope": "17O", "quadrupole_coupling_size_MHz": 8.92, "highest_NQR_line_MHz": 2.61}, "S": {"Vzz_1e21_V_per_m2": -26.9, "asymmetry": 0.65, "isotope": "33S", "quadrupole_coupling_size_MHz": 45.1, "highest_NQR_line_MHz": 24.1}}}, "ground_state": {"method": "r²SCAN+rVV10", "program": "dft", "energy_above_hull_meV_per_atom": 174, "magnetic_order": "none"}, "notes_on_the_results": {"notes": ["By Löwdin's projections, O's p orbital along the axis of Vzz holds 1.28 electrons, and the two across it 1.68 each on average. These counts move charge from anions to cations, so they compare only between sites with like neighbours, and to about 0.03 electron. In our tests such counts followed large changes of a gradient, but not always those of about 10%.", "Where the asymmetry is near 1, Vzz's sign and axis say little."]}, "run_times": {"this_property": ["r²SCAN+rVV10 single point with electric field gradients (78 atoms, 60 k-points): 76 s on 16 vCPUs (Intel Xeon).", "r²SCAN+rVV10 single point (78 atoms, 60 k-points): 96 s on 16 vCPUs (Intel Xeon).", "Together these used 46 vCPU-minutes."]}}